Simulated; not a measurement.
{"layers_of": "HCOO", "formula": "CHO2", "series": "Only the coverage changes.", "face": "Co(0001)", "about": "Part of a network of reactions for the thermal atomic layer deposition of Co on itself. The slab was cut from the crystal at rev-vdW-DF2's lattice (a = 2.478, c = 4.003 Å), and is 6.0 Å thick, with its lowest 50% of atoms held. It's a magnet in rev-vdW-DF2, with up to 1.7 μB on an atom, and the learned potentials that proposed its structures take no spin. In rev-vdW-DF2's tests of this slab with Cl, CO and an adatom, a finer k-mesh than the energies' moved an energy of adsorption by up to 0.02 eV (1.2%), a wider cell (where the site was the same) by 0.01 eV (0.7%), and more held layers by 0.02 eV (0.9%), where the percentages are of those energies' mean size. r²SCAN+rVV10 makes the clean slab a stronger magnet than rev-vdW-DF2 does (1.80 μB an atom against 1.67), and can stand apart on it: counted from CH₄ and H₂, it puts a C atom 0.67 eV higher, against at most 0.13 on the pure metals without spin.", "method": "Plane-wave PAW DFT in our DFT code. rev-vdW-DF2 made the structures and vibrations, from starts that learned potentials proposed, and r²SCAN+rVV10, optB88-vdW and RPBE are single points on those structures. optB88-vdW is close kin to rev-vdW-DF2, so their agreement shows little. RPBE has no dispersion, so it binds large fragments too weakly, to the slab and to each other. A star marks what is adsorbed. Energies are electronic, with no zero-point energy unless they say so. PET-MAD ran with D3 dispersion. The slab is Co64, with its lowest 32 atoms held, in a cell of 0.85 nm² by 22.5 Å, with a dipole correction. Its k-mesh is 2×2 shifted for structures and 3×3 shifted for energies, which are extrapolated from a Gaussian smearing of 0.2 eV. Each energy had a search for lower electronic states. rev-vdW-DF2's also tested for a magnet, and the other methods have spin only where it found one. Each layer is the lowest that was found with every copy whole and touching the slab, and with no atom of the slab over about 1.8 Å from its site. It has to repeat with the cell, so an order that doesn't fit is missed. Copies may not come within bonding distance, of about 1.25 single bonds, except by metal, Si or B atoms, or as bare P. Nothing here tests a layer against breaking up, or against a compound of the film.", "known_errors": ["Against 9 binding energies of H, O and small molecules on Ru, Rh and Ir, derived from measurements, the mean absolute error was 0.33 eV (29% of the mean size) in rev-vdW-DF2, 0.49 (43%) in r²SCAN+rVV10, 0.33 (29%) in optB88-vdW and 0.29 (25%) in RPBE. In rev-vdW-DF2, all of them were too strong. RPBE's error is mostly that of NH₃ and two alkanes, which it binds too weakly or not at all. In rev-vdW-DF2, 7 differences between them of over 0.2 eV (0.61 on average) were 25% off, and 100% had the right sign. So rev-vdW-DF2 missed our pass mark (0.2 eV and 25%, with differences under 50% off and 85% right in sign). Trends between faces are barely tested. No measured case had a halogen, a precursor or a large ligand, or was on Mo or a compound.", "Against the 7 densest layers seen in vacuum on Ru and Rh, the mean absolute error was 0.10 of a layer (17% of the mean size) in rev-vdW-DF2, 0.14 (23%) in r²SCAN+rVV10, 0.10 (17%) in optB88-vdW and 0.08 (14%) in RPBE. Ours end where one more molecule binds by under 30 kT, partly at assumed temperatures, and Cl's and Br's were 56% and 31% too dense in rev-vdW-DF2, though slow sticking may limit the measured ones. Against 2 measured falls of binding with coverage on Ru, the mean absolute error was 0.18 eV (41% of the mean size) in rev-vdW-DF2, 0.15 (34%) in r²SCAN+rVV10, 0.18 (40%) in optB88-vdW and 0.07 (16%) in RPBE. So rev-vdW-DF2 met our pass mark (20% in the layers, and 0.2 eV and 50% in the falls). No measured case was of a large ligand, or on Mo or a compound.", "For 42 random fragments and faces, a search twice as long from another seed differed by 0.010 eV a copy on average over 216 counts (4% of their mean change with coverage), and 0.24 at worst, where no atom of the slab had moved by over 0.8 Å. Where one had, it was 0.037 eV a copy on average over 69 counts (11% of their mean change with coverage), and 0.23 at worst.", "In 54 random cases with no spin in the narrower cells, VASP's r²SCAN+rVV10 gave the changes in a copy's mean energy with coverage within 0.011 eV of this program's on average (2.4% of their mean size), and 0.05 eV at worst."], "search": "At each count the learned potential PET-MAD began 80 to 128 relaxations, of ordered and random arrangements and of changes to the lowest. Another learned potential also ranked the lowest, with short anneals. DFT relaxed up to 4 of each count, and a lower one may exist.", "reaction": "2 H2O(g) + CH4(g) → HCOO* + 3.5 H2(g)", "how_to_read": "A further copy's energy is the mean for those added since the row before. Structures have z from the clean slab's highest atom, and leave out H. Distances between copies leave out H. Only the last listed copy vibrates, with everything else still, and it needn't be a typical one.", "clean_face_in_rev-vdW-DF2": {"sides_Å": [[9.91, 0.0], [-4.96, 8.58]], "repeats_of_its_smallest_cell": 16, "work_function_eV": 5.21, "highest_atoms_Å": "Co 0.00 1.43 -1.94; Co -1.24 3.57 -1.94; Co -2.48 5.72 -1.94; Co -3.72 7.87 -1.94; Co 2.48 1.43 -1.94; Co 1.24 3.57 -1.94; Co 0.00 5.72 -1.94; Co -1.24 7.87 -1.94; Co 4.96 1.43 -1.94; Co 3.72 3.57 -1.94; Co 2.48 5.72 -1.94; Co 1.24 7.87 -1.94; Co 7.44 1.43 -1.94; Co 6.20 3.58 -1.94; Co 4.96 5.72 -1.94; Co 3.72 7.87 -1.94; Co 1.24 0.71 0.00; Co 0.00 2.86 0.00; Co -1.24 5.01 0.00; Co -2.48 7.15 0.00; Co 3.72 0.72 0.00; Co 2.47 2.86 0.00; Co 1.24 5.01 0.00; Co 0.00 7.15 0.00; Co 6.19 0.71 0.00; Co 4.95 2.86 0.00; Co 3.72 5.01 0.00; Co 2.48 7.15 0.00; Co 8.67 0.71 0.00; Co 7.43 2.86 0.00; Co 6.19 5.01 0.00; Co 4.95 7.15 0.00"}, "layers": [{"copies": 1, "per_nm²": 1.2, "each_further_copy_eV": {"rev-vdW-DF2": 1.01, "r²SCAN+rVV10": 1.16, "optB88-vdW": 0.85, "RPBE": 1.88, "range": "1.03 eV, 84% of their mean size (0.31 eV without RPBE)", "signs": "agree"}, "in_rev-vdW-DF2": {"copies_by_their_bonds": {"O to 1 Co (×2)": 1}, "bonds_to_the_slab_Å": {"O–Co": "1.97"}, "mean_bader_charge_e": -0.64, "work_function_eV": 4.89, "moment_of_the_cell_μB": {"clean": 106.89, "with_it": 106.86}, "largest_move_of_a_slab_atom_Å": 0.11, "the_last_copy's_wavenumbers_cm-1": "71 93 117 307 314 317 742 962 1304 1315 1484 2953", "structure_Å": "O -0.07 2.94 2.07; C -0.64 3.92 2.65; O -1.21 4.89 2.08"}}, {"copies": 2, "per_nm²": 2.4, "each_further_copy_eV": {"rev-vdW-DF2": 0.97, "r²SCAN+rVV10": 1.12, "optB88-vdW": 0.8, "RPBE": 1.84, "range": "1.04 eV, 88% of their mean size (0.32 eV without RPBE)", "signs": "agree"}, "mean_of_all_copies_eV": {"rev-vdW-DF2": 0.99, "r²SCAN+rVV10": 1.14, "optB88-vdW": 0.83, "RPBE": 1.86}, "in_rev-vdW-DF2": {"copies_by_their_bonds": {"O to 1 Co (×2)": 2}, "bonds_to_the_slab_Å": {"O–Co": "1.98"}, "to_the_nearest_other_copy_Å": "4.17", "mean_bader_charge_e": -0.64, "work_function_eV": 4.64, "moment_of_the_cell_μB": {"clean": 106.89, "with_it": 106.96}, "largest_move_of_a_slab_atom_Å": 0.11, "the_last_copy's_wavenumbers_cm-1": "67 94 117 302 311 315 741 961 1302 1317 1485 2948", "structure_Å": "O 4.82 7.19 2.08; C 4.30 8.20 2.65; O 3.79 9.21 2.08; O 2.34 2.90 2.08; C 1.83 3.91 2.65; O 1.32 4.92 2.08"}}, {"copies": 3, "per_nm²": 3.5, "each_further_copy_eV": {"rev-vdW-DF2": 0.97, "r²SCAN+rVV10": 1.03, "optB88-vdW": 0.79, "RPBE": 1.96, "range": "1.17 eV, 99% of their mean size (0.24 eV without RPBE)", "signs": "agree"}, "mean_of_all_copies_eV": {"rev-vdW-DF2": 0.99, "r²SCAN+rVV10": 1.1, "optB88-vdW": 0.82, "RPBE": 1.89}, "in_rev-vdW-DF2": {"copies_by_their_bonds": {"O to 1 Co (×2)": 3}, "bonds_to_the_slab_Å": {"O–Co": "1.98"}, "to_the_nearest_other_copy_Å": "2.95 to 2.96", "mean_bader_charge_e": -0.63, "work_function_eV": 4.43, "moment_of_the_cell_μB": {"clean": 106.89, "with_it": 106.92}, "largest_move_of_a_slab_atom_Å": 0.1, "the_last_copy's_wavenumbers_cm-1": "73 110 122 300 307 314 742 960 1303 1316 1487 2945", "structure_Å": "O -1.29 9.13 2.07; C -0.59 8.24 2.63; O 0.11 7.35 2.05; O 0.08 3.06 2.05; C -0.64 3.92 2.62; O -1.37 4.79 2.04; O 3.57 9.08 2.04; C 4.26 8.19 2.62; O 4.96 7.29 2.06"}}, {"copies": 4, "per_nm²": 4.7, "each_further_copy_eV": {"rev-vdW-DF2": 0.9, "r²SCAN+rVV10": 0.99, "optB88-vdW": 0.72, "RPBE": 1.89, "range": "1.17 eV, 104% of their mean size (0.27 eV without RPBE)", "signs": "agree"}, "mean_of_all_copies_eV": {"rev-vdW-DF2": 0.97, "r²SCAN+rVV10": 1.07, "optB88-vdW": 0.79, "RPBE": 1.89}, "in_rev-vdW-DF2": {"copies_by_their_bonds": {"O to 1 Co (×2)": 4}, "bonds_to_the_slab_Å": {"O–Co": "1.98"}, "to_the_nearest_other_copy_Å": "2.98", "mean_bader_charge_e": -0.63, "work_function_eV": 4.25, "moment_of_the_cell_μB": {"clean": 106.89, "with_it": 107.03}, "largest_move_of_a_slab_atom_Å": 0.08, "the_last_copy's_wavenumbers_cm-1": "85 118 128 299 302 314 743 959 1303 1315 1487 2943", "structure_Å": "O -1.38 9.07 2.04; C -0.63 8.22 2.61; O 0.11 7.36 2.04; O 0.10 3.07 2.04; C -0.64 3.93 2.61; O -1.38 4.78 2.04; O 3.56 9.07 2.03; C 4.30 8.22 2.61; O 5.04 7.36 2.04; O 3.57 4.78 2.03; C 4.31 3.93 2.61; O 5.05 3.07 2.04"}}, {"copies": 5, "per_nm²": 5.9, "each_further_copy_eV": {"rev-vdW-DF2": 1.3, "r²SCAN+rVV10": 1.37, "optB88-vdW": 1.12, "RPBE": 2.68, "range": "1.56 eV, 96% of their mean size (0.25 eV without RPBE)", "signs": "agree"}, "mean_of_all_copies_eV": {"rev-vdW-DF2": 1.03, "r²SCAN+rVV10": 1.13, "optB88-vdW": 0.86, "RPBE": 2.05}, "in_rev-vdW-DF2": {"copies_by_their_bonds": {"O to 1 Co (×2)": 5}, "bonds_to_the_slab_Å": {"O–Co": "1.96 to 2.00"}, "to_the_nearest_other_copy_Å": "2.71 to 2.77", "mean_bader_charge_e": -0.61, "work_function_eV": 4.15, "moment_of_the_cell_μB": {"clean": 106.89, "with_it": 107.08}, "largest_move_of_a_slab_atom_Å": 0.11, "the_last_copy's_wavenumbers_cm-1": "106 129 148 294 309 316 746 957 1306 1316 1496 2945", "structure_Å": "O -2.40 7.28 2.02; C -2.07 8.36 2.57; O -1.67 9.41 1.98; O 0.45 7.32 1.98; C 0.91 6.31 2.58; O 1.27 5.22 2.04; O -0.10 2.77 2.01; C -0.90 3.58 2.56; O -1.58 4.48 1.98; O 3.24 9.06 1.94; C 3.96 8.22 2.56; O 4.77 7.41 2.05; O 5.29 2.96 1.97; C 4.66 3.88 2.58; O 3.94 4.77 2.05"}}, {"copies": 6, "per_nm²": 7.1, "each_further_copy_eV": {"rev-vdW-DF2": 1.28, "r²SCAN+rVV10": 1.33, "optB88-vdW": 1.1, "RPBE": 2.83, "range": "1.73 eV, 106% of their mean size (0.23 eV without RPBE)", "signs": "agree"}, "mean_of_all_copies_eV": {"rev-vdW-DF2": 1.07, "r²SCAN+rVV10": 1.17, "optB88-vdW": 0.9, "RPBE": 2.18}, "in_rev-vdW-DF2": {"copies_by_their_bonds": {"O to 1 Co (×2)": 6}, "bonds_to_the_slab_Å": {"O–Co": "1.96 to 2.01"}, "to_the_nearest_other_copy_Å": "2.70", "mean_bader_charge_e": -0.6, "work_function_eV": 4.08, "moment_of_the_cell_μB": {"clean": 106.89, "with_it": 107.27}, "largest_move_of_a_slab_atom_Å": 0.12, "the_last_copy's_wavenumbers_cm-1": "159 181 189 314 316 343 749 967 1316 1325 1517 2924", "structure_Å": "O 1.64 5.44 1.96; C 1.15 6.47 2.52; O 0.46 7.37 1.95; O 4.49 6.68 1.94; C 4.99 5.66 2.49; O 5.69 4.77 1.93; O 4.12 1.15 1.96; C 3.63 2.18 2.52; O 2.94 3.07 1.95; O -2.53 7.25 2.01; C -3.12 8.21 2.58; O -3.71 9.17 2.02; O 6.97 2.39 1.94; C 7.47 1.36 2.49; O 8.17 0.48 1.93; O -0.06 2.96 2.01; C -0.64 3.92 2.58; O -1.24 4.88 2.02"}}, {"copies": 7, "per_nm²": 8.2, "each_further_copy_eV": {"rev-vdW-DF2": 1.87, "r²SCAN+rVV10": 1.62, "optB88-vdW": 1.67, "RPBE": 3.18, "range": "1.56 eV, 75% of their mean size (0.25 eV without RPBE)", "signs": "agree"}, "mean_of_all_copies_eV": {"rev-vdW-DF2": 1.19, "r²SCAN+rVV10": 1.23, "optB88-vdW": 1.01, "RPBE": 2.32}, "in_rev-vdW-DF2": {"copies_by_their_bonds": {"O to 1 Co (×2)": 5, "O to 3 Co": 2}, "bonds_to_the_slab_Å": {"O–Co": "1.94 to 2.15"}, "to_the_nearest_other_copy_Å": "2.51 to 2.76", "mean_bader_charge_e": -0.59, "work_function_eV": 4.95, "moment_of_the_cell_μB": {"clean": 106.89, "with_it": 107.79}, "largest_move_of_a_slab_atom_Å": 0.13, "the_last_copy_is_bonded": "O to 1 Co (×2)", "the_last_copy's_wavenumbers_cm-1": "133 180 200 284 345 346 755 959 1304 1326 1498 2995", "structure_Å": "O 3.71 9.09 2.00; C 3.13 8.13 2.58; O 2.58 7.16 1.99; O 2.27 0.11 1.47; C 1.93 0.29 2.78; O 2.67 0.01 3.70; O 5.09 1.45 1.44; C 5.11 1.55 2.81; O 5.94 1.01 3.50; O 2.43 2.86 1.96; C 1.92 3.86 2.56; O 1.42 4.87 2.01; O -2.59 3.02 1.92; C -1.49 2.97 2.55; O -0.35 2.92 2.02; O -4.50 6.74 1.96; C -4.84 5.65 2.49; O -5.45 4.71 1.90; O -0.10 7.26 1.93; C -0.81 6.42 2.54; O -1.53 5.53 1.98"}}, {"copies": 8, "per_nm²": 9.4, "each_further_copy_eV": {"rev-vdW-DF2": 3.36, "r²SCAN+rVV10": 2.89, "optB88-vdW": 3.15, "RPBE": 4.71, "range": "1.82 eV, 52% of their mean size (0.47 eV without RPBE)", "signs": "agree"}, "mean_of_all_copies_eV": {"rev-vdW-DF2": 1.46, "r²SCAN+rVV10": 1.44, "optB88-vdW": 1.28, "RPBE": 2.62}, "in_rev-vdW-DF2": {"copies_by_their_bonds": {"O to 1 Co (×2)": 3, "O to 3 Co": 3, "O to 2 Co": 1, "O to 1 Co; O to 2 Co": 1}, "bonds_to_the_slab_Å": {"O–Co": "1.94 to 2.12"}, "to_the_nearest_other_copy_Å": "2.49 to 2.68", "mean_bader_charge_e": -0.59, "work_function_eV": 5.52, "moment_of_the_cell_μB": {"clean": 106.89, "with_it": 108.72}, "largest_move_of_a_slab_atom_Å": 0.32, "the_last_copy_is_bonded": "O to 1 Co (×2)", "the_last_copy's_wavenumbers_cm-1": "189 217 229 253 342 357 764 984 1304 1339 1517 2959", "structure_Å": "O 4.80 7.70 1.96; C 3.67 7.55 2.52; O 2.58 7.39 1.91; O 6.86 3.32 3.69; C 5.90 3.13 2.97; O 5.98 2.77 1.67; O 2.30 1.35 1.44; C 2.26 1.31 2.80; O 2.97 1.99 3.50; O 5.07 0.15 1.51; C 5.08 0.07 2.88; O 5.99 0.44 3.56; O 3.62 4.90 2.05; C 2.54 4.44 2.47; O 1.63 3.95 1.69; O -1.07 1.97 1.45; C -1.07 1.86 2.83; O -0.15 2.25 3.50; O -2.44 7.18 1.98; C -3.15 6.29 2.53; O -3.76 5.38 1.92; O 0.25 6.25 2.19; C -0.44 5.28 2.59; O -1.18 4.58 1.85"}}, {"copies": 9, "per_nm²": 10.6, "each_further_copy_eV": {"rev-vdW-DF2": 3.64, "r²SCAN+rVV10": 3.5, "optB88-vdW": 3.49, "RPBE": 5.34, "range": "1.85 eV, 46% of their mean size (0.15 eV without RPBE)", "signs": "agree"}, "mean_of_all_copies_eV": {"rev-vdW-DF2": 1.7, "r²SCAN+rVV10": 1.67, "optB88-vdW": 1.52, "RPBE": 2.92}, "in_rev-vdW-DF2": {"copies_by_their_bonds": {"O to 3 Co": 4, "O to 1 Co (×2)": 4, "O to 1 Co": 1}, "bonds_to_the_slab_Å": {"O–Co": "1.87 to 2.22"}, "to_the_nearest_other_copy_Å": "2.40 to 2.60", "mean_bader_charge_e": -0.58, "work_function_eV": 6.09, "moment_of_the_cell_μB": {"clean": 106.89, "with_it": 109.36}, "largest_move_of_a_slab_atom_Å": 0.14, "the_last_copy_is_bonded": "O to 1 Co (×2)", "the_last_copy's_wavenumbers_cm-1": "181 232 244 329 363 381 769 975 1300 1333 1496 3025", "structure_Å": "O -3.60 7.65 1.45; C -3.51 7.32 2.80; O -4.38 7.54 3.60; O 1.05 4.46 3.51; C 1.98 4.01 2.90; O 2.18 4.17 1.53; O 6.20 0.70 2.00; C 6.39 1.02 3.25; O 6.92 0.30 4.09; O 2.29 1.12 3.63; C 3.10 1.21 2.74; O 2.76 1.35 1.41; O 3.61 5.65 3.55; C 3.44 6.59 2.82; O 3.68 6.49 1.45; O -1.16 4.96 1.89; C -1.67 4.00 2.54; O -2.28 3.02 2.02; O 5.98 5.08 1.93; C 5.38 4.14 2.53; O 4.79 3.19 1.94; O 1.09 6.53 1.67; C 0.15 6.99 2.41; O -0.84 7.56 1.87; O -1.04 0.59 1.88; C -0.35 1.44 2.48; O 0.30 2.36 1.88"}}], "denser_layers": "With 10 copies DFT's relaxations left no such layer: two copies came within bonding distance (3 starts); a copy rose out of contact with the slab (1 start). So the last row is where the search ended, and a real layer may saturate before or after it.", "whether_the_methods_agree_on_further_copies": {"margin_eV": 0.05, "on_each_member's_sign": {"agree": 9, "disagree": 0}, "on_each_pair's_order": {"agree": 29, "disagree": 3, "too_close_to_tell": 4}}, "run_times": ["a search for a fragment's layers with the learned potential PET-MAD (108 atoms): 5,959 s on 16 vCPUs (Intel Xeon).", "anneals by molecular dynamics, and relaxations with a learned potential, and not DFT, 10 runs (68 to 104 atoms): 47 to 160 s each on one shared H100.", "relaxations with a learned potential, and not DFT, 10 runs (68 to 104 atoms): 1 to 5 s each on one shared H100.", "rev-vdW-DF2 relaxation of a slab in our DFT code, 41 runs (64 to 104 atoms): 82 to 1,135 s each on 16 vCPUs (AMD EPYC, Intel Xeon).", "rev-vdW-DF2 single point on a slab in our DFT code, with a search for lower electronic states, 11 runs (64 to 100 atoms): 138 to 572 s each on 16 vCPUs (AMD EPYC, Intel Xeon).", "r²SCAN+rVV10 single point on a slab in our DFT code, with a search for lower electronic states, 10 runs (64 to 100 atoms): 241 to 589 s each on 16 vCPUs (AMD EPYC, Intel Xeon).", "optB88-vdW single point on a slab in our DFT code, with a search for lower electronic states, 10 runs (64 to 100 atoms): 140 to 408 s each on 16 vCPUs (AMD EPYC, Intel Xeon).", "RPBE single point on a slab in our DFT code, with a search for lower electronic states, 10 runs (64 to 100 atoms): 110 to 228 s each on 16 vCPUs (AMD EPYC, Intel Xeon).", "rev-vdW-DF2 force constants of an adsorbate by finite differences in our DFT code, 9 runs (68 to 100 atoms): 494 to 1,810 s each on 16 vCPUs (AMD EPYC, Intel Xeon)."]}